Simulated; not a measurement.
{"formula": "RuSe2", "space_group": "Pa-3", "property": "point defect", "of": {"defect": "F on Se's site"}, "method": {"name": "DD-RSH-CAM supercell at one k-point, with the atoms held where r²SCAN left them after a search in PBEsol, and corrected for its size", "program": "VASP 6.6.1, with our DFT code for the band gap and the permittivities, and pydefect 0.10.1 for the correction", "known_error": "Seventeen donors' levels were 0.19 eV from measured ones on average, but the six deeper than 0.1 eV were 0.4 off and the worst 1.7."}, "notes": ["Charges from +1 to −1 were calculated, in a supercell of 48 atoms whose images lie 10.3 Å apart. There, at one mean-value k-point, away from Γ, VASP relaxed eleven defect structures with PBEsol, and then, with r²SCAN, the best at each charge that the defect held. A relaxation stops, often at its first step in the second functional, once it is predicted to gain under 4 meV more in the first or 8 meV in the second, and that gain is counted. One that runs out of steps may have up to 50 meV left. The size correction (after Kumagai and Oba) uses a static permittivity of 21.", "VASP then ran DD-RSH-CAM on three of the defect's structures and on the perfect cell, with the atoms held. Those are the states that were stable in r²SCAN or might become so, and the hybrid hasn't tested any other charge. The valence-band top is the perfect cell's highest level, moved by r²SCAN's step from its k-point to the true top, and the gap of 1.2 eV is DD-RSH-CAM's by our DFT code. DD-RSH-CAM's share of exact exchange falls from 100% at short range to 6% at long range, which is the inverse of the crystal's electronic permittivity, and is half way between at 0.3 Å. Where a band edge is made of d levels whose shell isn't full, DD-RSH-CAM's gap can be far too wide: by 1 to 3 eV in the monoxides from MnO to NiO (Liu et al., 2020, J. Phys.: Condens. Matter 32, 015502). In our tests it is 0.7 eV too wide in TiO₂, whose shell is empty, and in LiCoO₂, whose cobalt has no moment, it is 6.5 eV where HSE06 gives 4.2.", "Only the nearest neighbours are listed, so longer bonds may be left out."], "values": {"host_band_gap_eV": 1.2, "stable_charges": [1, 0], "transition_levels": [{"charges": "+1/0", "above_valence_band_eV": 0.79, "below_conduction_band_eV": 0.41}]}, "structure": {"cell": {"a": 5.971}, "sites": [["Ru", "4a", 0, 0, 0], ["Se", "8c", 0.3803, 0.3803, 0.3803]], "relaxed_in": "r²SCAN", "starting_structure": "a measured one from the Crystallography Open Database"}, "ground_state": {"method": "r²SCAN", "program": "our DFT code", "energy_above_hull_meV_per_atom": 0, "magnetic_order": "none"}, "notes_on_the_results": {"notes": ["As the Fermi level rises through the gap, the defect's charge goes from +1 to 0. (+1/0) lies 0.79 eV above the valence-band top and 0.41 eV below the conduction-band bottom. No negative state was found to be stable in the gap (though the crossing (0/−1) lies only 0.26 eV inside the conduction band).", "Counting from the valence-band top, the study from r²SCAN's energies, in HSE06's gap of 1.3 eV, has (+1/0) at 1.02 eV. That puts (+1/0) 0.24 eV below HSE06's conduction-band bottom.", "At a charge of +1, it has 3 Ru at 2.44 to 2.52 Å and 1 Se at 2.67 Å, where Se had 1 Se at 2.48 Å and 3 Ru at 2.49 Å. At a charge of 0, with one unpaired electron and 57% of the atoms' spin on one Se and one Ru, it has 3 Ru at 2.45 Å and 1 Se at 2.82 Å, where Se had 1 Se at 2.48 Å and 3 Ru at 2.49 Å, and lies 0.3 Å off the site.", "At a charge of −1 the extra electrons spread widely from each of the search's usual starting structures that settled in PBEsol, whose conduction band lies too low. So four distorted starting structures were relaxed again at a k-point where that band lies 0.65 eV higher. The lowest structure that kept those electrons localised was relaxed in r²SCAN at the usual k-point, and kept them there too.", "The remaining notes are on the crystal's structure and ground state.", "At its size, the gap in r²SCAN is typically 20 to 40% too narrow, by our tests, and can be under half the real one."]}, "run_times": {"this_property": ["Our DFT code, r²SCAN DFPT permittivity and Born charges with their ground state (12 atoms, 108 k-points, further k-points of its own for the field's response): 21 s on 16 vCPUs (AMD EPYC).", "Our DFT code, RPA@r²SCAN dielectric matrix at one q-point with its ground state (12 atoms, 4 k-points, 888 empty bands, 150 eV screening cutoff): 20 s on 16 vCPUs (AMD EPYC).", "Our DFT code, DD-RSH-CAM single point (12 atoms, 5×5×5 k-mesh): 89 s on 16 vCPUs (Intel Xeon).", "Our DFT code, r²SCAN single point (12 atoms, 54 k-points): 4 s on 4 vCPUs (AMD EPYC).", "Our DFT code, HSE06 single point (12 atoms, 5×5×5 k-mesh): 40 s on 16 vCPUs (Intel Xeon).", "Our DFT code, r²SCAN single point with band energies (12 atoms, 5×5×5 k-mesh, bands at 4 k-points): 4 s on 4 vCPUs (AMD EPYC).", "Our DFT code, r²SCAN DFPT Γ-point phonons, permittivity and Born charges with their ground state (12 atoms, 108 k-points, further k-points of its own for the field's response): 57 s on 16 vCPUs (AMD EPYC).", "pydefect, finite-size charge corrections, 13 runs: 1 to 2 s each on 4 vCPUs (AMD EPYC), summing to 16 s.", "Its runs, timed or not, include those on the perfect crystal, and the semilocal search for the defect's structures."]}}